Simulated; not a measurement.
{"formula": "SrAgPuCl6", "space_group": "P-31c", "property": "magnetic ground state among collinear orders", "method": {"name": "r²SCAN+U (U = 1 eV on Pu)", "program": "dft", "known_error": "Our tests don't give its error for the magnetic order of a compound of Np or Pu, and it can choose the wrong order, or give one to a crystal that really has none."}, "notes": ["The moments are spins alone, and a site's is that within a sphere whose radius is about 0.4 of its atom's shortest bond.", "The values with spin–orbit coupling rest on a further run, with no atom moved and the spins started along c. All the others leave it out. A small change in an actinide's spin doesn't show that the coupling matters little.", "The moments on plutonium are the spins alone, without the orbital moment, which opposes the spin and is usually as large or larger. The real moments on plutonium, and their order, may be quite different, or they may vanish. With five 5f electrons plutonium's real moment is about 1 μB at most, and with six it is zero, so a larger spin here doesn't mean a larger real moment.", "This is the lowest state found from ten collinear starts.", "With spin–orbit coupling a gap in r²SCAN+U is usually too narrow, so it needn't be nearer the real one than the gap without."], "caution": "Some of these results are doubtful; see the notes after them.", "values": {"magnetic_order": "ferromagnetic", "kind_of_order_is_decided_in_this_method": false, "net_moment_μB_per_formula_unit": 5.0, "magnetisation_T": 0.22, "site_moments_μB": {"Pu": 4.72}, "with_spin_orbit": {"sizes_of_spin_moments_μB": {"Pu": 4.56}, "net_spin_moment_μB_per_formula_unit": 4.86}, "without_it_on_the_same_k_points": {"sizes_of_spin_moments_μB": {"Pu": 4.72}, "net_spin_moment_μB_per_formula_unit": 5.0}}, "structure": {"cell": {"a": 7.199, "c": 11.731}, "sites": [["Ag", "2b", 0, 0, 0], ["Sr", "2c", "1/3", "2/3", 0.25], ["Pu", "2d", "2/3", "1/3", 0.25], ["Cl", "12i", 0.017, 0.3428, 0.6239]], "relaxed_in": "r²SCAN+U (U = 1 eV on Pu)", "starting_structure": "a calculated one from the Alexandria database"}, "ground_state": {"method": "r²SCAN+U", "program": "dft", "energy_above_hull_meV_per_atom": 67}, "notes_on_the_results": {"notes": ["The magnetic order is undecided, since the lowest states are too close to rank with confidence. One of them has opposed spins and no net moment, and the values are for another. The spins lie 7.2 Å or more apart and hardly couple, so they would be paramagnetic at all but the lowest temperatures.", "An order of the f orbitals strains the crystal by up to 0.7% and shifts atoms by up to 0.02 Å, which is averaged out in the structure that is given. Before that averaging, Pu has 6 Cl (4 at 2.73 and 2 at 2.75 Å).", "The electrons with a U may settle in several states, and this is the lowest that a search found in this cell. The orbitals with a U have less symmetry than the starting structure, and the atoms were free to follow. A run that starts from free atoms' orbitals, with high parallel spins, ends instead in a metal. That lies 55 meV per atom above the lowest state that a search of the orbitals finds, with both on a starting guess that a learned potential had relaxed and DFT hadn't."]}}